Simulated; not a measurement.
{"formula": "ZnIn2Te4", "space_group": "I-4", "property": "surface energy and band edges", "of": {"face": "(1 0 1)", "terminations": ["Te, with Zn at 0.73 Å beneath it as cut", "Te, with In at 0.85 Å and Te at 1.42 Å beneath it as cut"]}, "method": {"name": "r²SCAN+rVV10 on a slab", "program": "dft"}, "notes": ["The cut breaks 2.4 In–Te (2.81 Å) and 2.4 Zn–Te (2.66 Å) bonds per nm², for the two new faces together.", "The slab's two sides differ, so its energy and stress are their means, and any pair of numbers is in the order of the terminations.", "The slab is bare and stoichiometric. A learned potential (PET-OMat) chose its cut.", "The values leave out spin–orbit coupling.", "The remaining notes are on the crystal's structure and ground state.", "The gap in r²SCAN+rVV10 is typically 20 to 30% too narrow, by our tests.", "With spin–orbit coupling a gap in r²SCAN+rVV10 is usually too narrow, so it needn't be nearer the real one than the gap without."], "caution": "Some of these results are doubtful; see the notes after them.", "values": {"mean_surface_energy_J_per_m2": null, "ionisation_energy_eV": null, "electron_affinity_eV": null}, "structure": {"cell": {"a": 6.157, "c": 12.335}, "sites": [["Zn", "2a", 0, 0, 0], ["In", "2b", 0, 0, 0.5], ["In", "2c", 0, 0.5, 0.25], ["Te", "8g", 0.2134, 0.2648, 0.8676]], "relaxed_in": "r²SCAN+rVV10", "starting_structure": "a calculated one from the Materials Project", "slab": {"atoms": 28, "thickness_A": 22.0, "surface_cell": {"a": 6.16, "b": 7.55, "gamma": 114.1}}}, "ground_state": {"method": "r²SCAN+rVV10", "program": "dft", "energy_above_hull_meV_per_atom": 0, "magnetic_order": "none"}, "notes_on_the_results": {"notes": ["As cut, the slab has an electric field inside, from a polar cut or from charge that passes between its sides, and it wasn't relaxed. Another termination of this face needn't have one. Such a field tilts a slab's levels, and makes its energy depend on its thickness. So its figures are unreliable, and none is given as a value."], "on_the_method": {"known_error": "None applies, since it gives no value."}}, "run_times": {"this_property": ["The learned potential PET-OMat, first guess at the structure, which DFT may not use (7 atoms): 10 s on 4 vCPUs (AMD EPYC).", "The learned potential PET-OMat, screening and relaxations of candidate slabs, 5 runs (at most 128 atoms): from 51 s (1 face) to 4.1 min (14 faces) on 16 vCPUs, summing to 9.1 min.", "r²SCAN+rVV10 single point, 27 runs: from 11 s (14 atoms, 32 k-points) to 7.9 min (84 atoms, 25 k-points, cell with vacuum) on 16 vCPUs, summing to 42 min.", "r²SCAN+rVV10 single point, 9 runs: from 4 s (7 atoms, 64 k-points) to 1.7 min (7 atoms, 960 k-points) on 4 vCPUs, summing to 5.0 min.", "r²SCAN+rVV10 relaxation in a fixed cell, 6 runs (cell with vacuum): from 31 s (28 atoms, 6 k-points, 5 steps) to 4.0 min (84 atoms, 4 k-points, 8 steps) on 16 vCPUs (AMD EPYC), summing to 10 min.", "r²SCAN+rVV10 single point with band energies, 3 runs (cell with vacuum): from 1.8 min (42 atoms, 8 k-points, bands at 14 k-points) to 6.7 min (84 atoms, 9 k-points, bands at 14 k-points) on 16 vCPUs (AMD EPYC), summing to 12 min.", "r²SCAN+rVV10 single point with band energies, 2 runs (7 atoms, bands at 1 k-point): 10 s (32 k-points) and 11 s (75 k-points) on 4 vCPUs (AMD EPYC).", "HSE06 single point with band energies (7 atoms, 75 k-points, bands at 3 k-points): 22 s on 16 vCPUs (AMD EPYC 9R45).", "HSE06 single point, 2 runs (cell with vacuum): 4.5 min (28 atoms, 2 k-points) and 55 min (42 atoms, 4 k-points) on 16 vCPUs (AMD EPYC).", "HSE06 single point (56 atoms, 4 k-points, cell with vacuum): 2.4 h on 32 vCPUs (Intel Xeon).", "Together these used 112 vCPU-hours.", "These runs were for 7 cuts of its faces together."]}}